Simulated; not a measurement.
{"formula": "Mg(NH3)2Cl2", "space_group": "C2/m", "property": "point defect", "of": {"defect": "O on Cl's site"}, "method": {"name": "r²SCAN+rVV10 supercell at one k-point, searched from several starting structures in PBEsol, relaxed in VASP, given its energies by single points in our DFT code, corrected for its size, and set against HSE06's band edges", "program": "VASP 6.6.1 for the supercells' structures, with our DFT code for their energies, our DFT code for the band edges and the permittivity, and pydefect 0.10.1 for the correction", "known_error": "Twenty-four acceptors' levels were 0.26 eV from measured ones on average, and mostly too deep; formation energies were 0.5 eV off for Schottky and Frenkel pairs, nearly all in halides, and a like calculation of neutral oxygen vacancies was 0.8 eV off. All those tests but the oxygen vacancies' had VASP's energies for the supercells, and not our DFT code's. The cells weren't relaxed again in our DFT code, which would usually change the energies only slightly. A capture's relaxation and emission peak are more sensitive to that."}, "notes": ["Charges from +3 to −1 were calculated, in a supercell of 88 atoms whose images lie 10.9 Å apart. There, at one mean-value k-point, away from Γ, VASP relaxed 15 defect structures with PBEsol, and then, with r²SCAN+rVV10, the best at each charge that the defect held. A relaxation stops, often at its first step in the second functional, once it is predicted to gain under 4 meV more in the first or 8 meV in the second, and that gain is counted. One that runs out of steps may have up to 50 meV left. The size correction (after Kumagai and Oba) uses a static permittivity of 4.0 to 5.5 by axis.", "The remaining notes are on the crystal's structure and ground state.", "The gap in r²SCAN+rVV10 is typically 20 to 30% too narrow, by our tests."], "caution": "Some of these results are doubtful; see the notes after them.", "values": {"host_band_gap_eV": 6.37, "stable_charges": [1, 0, -1], "transition_levels": [{"charges": "+1/0", "above_valence_band_eV": 1.28, "below_conduction_band_eV": 5.09}, {"charges": "0/-1", "above_valence_band_eV": 2.69, "below_conduction_band_eV": 3.68}], "formation_energy_with_fermi_level_at_valence_band_top_eV": {"+1": 2.25, "0": 3.53, "-1": 6.22}, "formation_energy_with_fermi_level_in_mid_gap_eV": 3.04, "growth_for_these_energies": {"chemical_potentials_from_elements_at_0_K_eV": {"O": -3.24, "Cl": -1.92}, "in_equilibrium_with": ["N₂ gas at 1000 K and 1 bar", "solid MgCl₂ from the Materials Project", "solid Mg(OH)Cl (structure by analogy)"]}, "unpaired_electrons": {"+1": 0, "0": 1, "-1": 0}, "capture_of_a_carrier": {"charge_before": 0, "captures": "electron", "zero_phonon_line_eV": 3.68, "relaxation_energy_eV": 1.65, "mean_phonon_energy_meV": 57, "huang_rhys_factor": null, "classical_barrier_to_nonradiative_capture_eV": 0.63, "emission_peak_if_radiative_eV": 2.03, "emission_width_at_300_K_eV": 0.81}}, "structure": {"cell": {"a": 8.066, "b": 8.049, "c": 3.724, "beta": 90.97}, "sites": [["Mg", "2a", 0, 0, 0], ["N", "4i", 0.2654, 0, 0.0079], ["H", "4i", 0.316, 0, 0.7599], ["H", "8j", 0.1851, 0.3989, 0.8645], ["Cl", "4h", 0, 0.2162, 0.5]], "relaxed_in": "r²SCAN+rVV10", "starting_structure": "a calculated one from the Materials Project"}, "ground_state": {"method": "r²SCAN+rVV10", "program": "our DFT code", "energy_above_hull_meV_per_atom": 0, "magnetic_order": "none"}, "notes_on_the_results": {"notes": ["The perfect crystal gains by a distortion that a defect or a carrier set off in another calculation, so it is probably unstable at 0 K, and these numbers are for the undistorted form.", "Aligned by the mean electrostatic potential, HSE06's valence-band top lies 0.62 eV below r²SCAN+rVV10's, and its conduction-band bottom 0.26 eV above r²SCAN+rVV10's, whose gap is 5.49 eV with the supercell's settings. Unless it is said below, a deep level stays put while those edges move, so its depth changes by that edge's shift.", "The formation energies and levels are from single points in our DFT code with r²SCAN+rVV10, at the same k-point, on the structures that VASP relaxed: the perfect cell's and the defect's at charges of +2, +1, 0 and −1. The elements' energies are our DFT code's too, as the chemical potentials are. The structures, the spins, the orbitals that decide which states count and the relaxation that follows a capture are VASP's. So are r²SCAN's own gap and band edges above.", "At a charge of −1, it has 2 Mg at 1.90 Å and 4 H at 2.17 to 2.33 Å, where Cl had 4 H at 2.48 to 2.90 Å and 2 Mg at 2.55 Å, and 2 Mg atoms have moved 0.8 Å towards the defect's site. At a charge of 0, with one unpaired electron and 94% of the atoms' spin on one O, it has 2 Mg at 2.03 to 2.10 Å, where Cl had 4 H at 2.48 to 2.90 Å and 2 Mg at 2.55 Å (of which 4 H are now 2.78 to 3.37 Å away), and lies 0.5 Å off the site. At a charge of +1, it has 1 Cl at 1.68 Å and 2 Mg at 2.06 Å, where Cl had 4 H at 2.48 to 2.90 Å and 2 Mg at 2.55 Å (of which 4 H are now 3.97 to 4.91 Å away), and lies 2.0 Å off the site.", "By these energies the crystal can't form from Cl₂, H₂ and N₂ at 1000 K and 1 bar (−1.20 eV for Cl, −0.71 eV for H and −1.03 eV for N), so the growth that needs the least of those gases is taken, whether or not it is the best.", "At a charge of 0 the defect can capture an electron from the conduction-band bottom, which frees 3.68 eV. The atoms then move, by 6.8 amu^½ Å in mass-weighted distance, and give 1.65 eV to phonons, so the emission peaks at 2.03 eV. Of that relaxation, 0.40 eV is the correction for the cell's size, mostly for the ions' polarisation beyond it. The motion and its forces are only those within the cell. By the forces that set off that motion, the phonons' mean energy is 57 meV, and so the Huang–Rhys factor is 29. That makes the band 0.72 eV wide at half its height in the cold, and 0.81 eV at 300 K. The two states' parabolas cross 0.63 eV up, which is the classical barrier to capture without light. Any error in HSE06's gap passes into these energies. Stiff modes rule the phonons' mean energy, and far softer ones the atoms' motion, so that Huang–Rhys factor can't be trusted. In our tests in GaN, this method's emission peaks were 0.15 to 0.9 eV too low.", "At a charge of +2 at least one starting structure didn't settle, or rearranged the whole cell, and is left out.", "With the Fermi level at the valence-band top, the formation energy is 3.33 eV at a charge of +2. By these runs that charge is never stable, and in a larger cell the defect may not keep it.", "With the Fermi level less than 0.15 eV below the conduction-band bottom its energy is below zero, so it would form until it had pushed the Fermi level back.", "At a charge of +1 it has moved so far that it is really an interstitial beside a vacancy. Only the nearest neighbours are listed, so longer bonds may be left out. HSE06 often makes so wide a gap too narrow, by a few tenths of an eV or, in the widest, by over 2 eV, so levels may lie further from one edge or both than is given, and one just inside the true gap may be missed. The edges' error also passes into the formation energies of charged states, and of those with a shallow or localised carrier.", "The remaining notes are on the crystal's structure and ground state.", "The crystal's relaxation began in space group C2 with 11 atoms in the primitive cell, and ended within 0.03 Å of the higher symmetry of space group C2/m."]}, "run_times": {"this_property": ["Our DFT code, r²SCAN single point, 2 runs (11 atoms): 6 s (72 k-points) and 12 s (320 k-points) on 4 vCPUs (Intel Xeon).", "Our DFT code, r²SCAN single point with band energies, 3 runs (11 atoms): from 7 s (72 k-points, bands at 5 k-points) to 11 s (72 k-points, bands at 151 k-points) on 4 vCPUs (Intel Xeon), summing to 27 s.", "Our DFT code, HSE06 single point (11 atoms, 54 k-points): 15 s on 16 vCPUs (Intel Xeon).", "Our DFT code, r²SCAN DFPT Γ-point phonons, permittivity and Born charges with their ground state (11 atoms, 72 k-points, further k-points of its own for the field's response): 19 s on 16 vCPUs (Intel Xeon).", "pydefect, finite-size charge corrections, 18 runs: 2 to 4 s each on 4 vCPUs, summing to 47 s.", "Our DFT code, r²SCAN+rVV10 single point, 5 runs (88 atoms, 1 k-point): from 13 s (charged cell) to 27 s (spin-polarised, charged cell) on 4 vCPUs (Intel Xeon), summing to 1.7 min.", "Our DFT code, r²SCAN+rVV10 single point with band energies (11 atoms, 175 k-points, bands at 4 k-points): 9 s on 4 vCPUs (Intel Xeon).", "Its runs, timed or not, include those on the perfect crystal, and any on an element, but not those behind its hull of competing phases."]}}